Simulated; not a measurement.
{"fragment": "AlCl3", "formula": "AlCl3", "covered_by": "(Cp)*, 6 in the cell, or 3.7 a nm²", "abbreviations": {"Cp": "cyclopentadienyl, C5H5"}, "face": "NiAl(110)", "about": "Part of a network of reactions for the thermal atomic layer deposition of NiAl on itself. The slab was cut from the crystal at rev-vdW-DF2's lattice (a = 2.881 Å), and is 6.2 Å thick, with its lowest 50% of atoms held and Al and Ni outermost. In rev-vdW-DF2 it had the lowest surface energy of 8 endings of 5 low-index faces that aren't polar, each in its smallest cell, at chemical potentials midway between those of the film's equilibria with its two neighbouring solids. In rev-vdW-DF2's tests of this slab with Cl, CO and an adatom, a finer k-mesh than the energies' moved an energy of adsorption by up to 0.02 eV (1.2%), a wider cell (where the site was the same) by 0.01 eV (1.1%), and more held layers by 0.04 eV (2.9%), where the percentages are of those energies' mean size.", "method": "Plane-wave PAW DFT in our DFT code. rev-vdW-DF2 made the structures and vibrations, from starts that learned potentials proposed, and r²SCAN+rVV10, optB88-vdW and RPBE are single points on those structures. optB88-vdW is close kin to rev-vdW-DF2, so their agreement shows little. RPBE has no dispersion, so it binds large fragments too weakly, to the slab and to each other. A star marks what is adsorbed. Energies are electronic, with no zero-point energy unless they say so. PET-MAD ran with D3 dispersion. The slab is Al56Ni56, with its lowest 56 atoms held, in a cell of 1.64 nm² by 25 Å, with a dipole correction. Its k-mesh is 2×2 shifted for structures and 3×3 for energies, which are extrapolated from a Gaussian smearing of 0.2 eV. Each energy had a search for lower electronic states. rev-vdW-DF2's also tested for a magnet, and the other methods have spin only where it found one. In a bond or a structure the slab's atoms are marked (s) and the layer's (l), and z is from the slab's highest atom under the layer alone. Atoms count as bonded within 1.22 times the sum of their covalent radii plus 0.1 Å, and hollows of different stacking aren't told apart. Wavenumbers are with the slab held still, so by the reduced mass the stretch of a bond to one of its atoms is too low, by up to about half where that atom is much the lighter. The layer is held still too, so the stretch of a heavy atom's bond to one of its light atoms can be several times too low. The layer's copies are spectators, and whatever the equation names is added to them. Every structure has that same count, which stay whole on the slab but are arranged anew, and its energy is taken against the layer alone, as its own search arranged it, which needn't be the lowest way. What is added can squeeze the spectators into the rest of a small cell, which can cost more than on a wide face at this coverage. Only a metal atom that is added, bare or in a complex, may bond to spectators, and not if one of its ligands is their like. Any other bond to one counts as another species, and so as another step. Whether such a layer would form, or last at a process's temperature, isn't tested here.", "the_layer_alone_in_rev-vdW-DF2": {"copies_by_their_bonds": {"C to 1 Al (×2); C to 1 Ni": 3, "C to 1 Al; C to 1 Ni": 2, "C to 1 Al (×2); C to 1 Al and 1 Ni": 1}}, "known_errors": ["Against 9 binding energies of H, O and small molecules on Ru, Rh and Ir, derived from measurements, the mean absolute error was 0.33 eV (29% of the mean size) in rev-vdW-DF2, 0.49 (43%) in r²SCAN+rVV10, 0.33 (29%) in optB88-vdW and 0.29 (25%) in RPBE. In rev-vdW-DF2, all of them were too strong. RPBE's error is mostly that of NH₃ and two alkanes, which it binds too weakly or not at all. In rev-vdW-DF2, 7 differences between them of over 0.2 eV (0.61 on average) were 25% off, and 100% had the right sign. So rev-vdW-DF2 missed our pass mark (0.2 eV and 25%, with differences under 50% off and 85% right in sign). Trends between faces are barely tested. No measured case had a halogen, a precursor or a large ligand, or was on Mo or a compound.", "In all 26 whole reactions that were checked against tabulated enthalpies (of metal halides, carbonyls and RuO₄), all four methods put the way from the gaseous precursor to the film too far uphill, by a mean 1.6 to 1.9 eV a molecule (47% to 57% of the mean size). Their spread doesn't show this error, and how it's shared among the steps is unknown.", "That check is of clean faces. Among spectators only two values were checked, water's binding among O on Ru and CO's barrier to burning among O on Rh (with 0.44 of a layer, against the measured 0.5), and the mean absolute error was 0.18 eV (20% of the mean size) in rev-vdW-DF2, 0.33 (37%) in r²SCAN+rVV10, 0.18 (21%) in optB88-vdW and 0.27 (30%) in RPBE. These are too few for a pass.", "A lower arrangement may exist. A fragment that is no step's reactant has seldom had such a start.", "Of 161 random states and tops on covered faces, a search twice as long from another seed found one lower by over 0.1 eV for 29 (18%), by 1.12 eV at most, and only a higher one for 25. It found one for 1 of the 2 that had none.", "In 14 random cases with no spin in the narrower cells, VASP's r²SCAN+rVV10 gave the saddles' heights over their two ends within 0.008 eV of this program's on average (1.0% of their mean size), and 0.04 eV at worst."], "search": "The learned potential PET-MAD relaxed 56 starts, and then 72 changes to the lowest. The starts brought the free molecule down onto the layer or into a hole in it, or took its poses from the clean face, so a lower form may lie behind a barrier. Some were set aside, as a spectator rose out of contact with the slab (14 starts); two spectators came within bonding distance (1 start). Another learned potential relaxed the lowest again. DFT relaxed 5 of the proposed structures.", "reaction": "AlCl3(g) → AlCl3*", "its_energy_eV": {"covered": {"rev-vdW-DF2": -1.17, "r²SCAN+rVV10": -1.29, "optB88-vdW": -1.31, "RPBE": -0.43, "range": "0.88 eV, 84% of their mean size (0.14 eV without RPBE)", "signs": "agree"}, "clean": {"rev-vdW-DF2": -1.69, "r²SCAN+rVV10": -1.83, "optB88-vdW": -1.73, "RPBE": -0.78}}, "rise_from_the_clean_face_eV": {"rev-vdW-DF2": 0.52, "r²SCAN+rVV10": 0.54, "optB88-vdW": 0.42, "RPBE": 0.35, "range": "0.19 eV, 42% of their mean size (0.12 eV without RPBE)", "signs": "agree"}, "in_rev-vdW-DF2": {"bonded": "it lies clear of the slab; Al to a spectator's C", "bonded_on_the_clean_face": "Al to 2 Al and 1 Ni; Cl to 1 Al (×2)", "bonds_to_the_slab_Å": "none, and the nearest contact is 5.32 Å", "own_bonds_Å": {"Al1–Cl2": 2.14, "Al1–Cl3": 2.13, "Al1–Cl4": 2.14}, "bader_charge_e": -0.07, "bader_charges_e": {"Al1": 2.36, "Cl2": -0.81, "Cl3": -0.81, "Cl4": -0.81}, "work_function_eV": {"the_layer_alone": 3.99, "with_it": 5.06}, "wavenumbers_cm-1": "23 35 38 90 97 102 147 151 245 368 512 522", "to_the_nearest_spectators_Å": ["Al1–C(l) 2.17", "Cl4–H(l) 2.83", "Cl3–H(l) 2.86"], "structure_Å": "Al1 0.00 0.00 5.00; Cl2 -0.42 -2.03 5.51; Cl3 -1.49 1.42 5.57; Cl4 2.00 0.60 5.47; C(l) 0.09 -0.11 2.84; H(l) 3.55 2.18 3.70; H(l) -3.37 2.64 3.80"}, "notes": ["Some of the clean face's values are from a cell of another width.", "AlCl3* is bound differently on the clean face (Al to 2 Al and 1 Ni; Cl to 1 Al (×2)), so the two faces' values are of unlike states."], "doubts": ["Some of these results are doubtful; see the notes after them."], "notes_on_the_results": {"doubts": ["In rev-vdW-DF2 1 of 5 starts of AlCl3* didn't stay as they were. The lowest of those bonded to a spectator, or changed or pushed off one, 0.37 eV below the given state, which may be short-lived."]}, "run_times": ["a search for a fragment's layers with the learned potential PET-MAD (212 atoms): 7,617 s on 16 vCPUs (AMD EPYC).", "anneals by molecular dynamics, and relaxations with a learned potential, and not DFT (172 atoms): 111 s on one shared H100.", "relaxations with a learned potential, and not DFT, 2 runs (172 to 176 atoms): 2 to 4 s each on one shared H100.", "rev-vdW-DF2 relaxation of a slab in our DFT code, 9 runs (172 to 176 atoms): 369 to 1,099 s each on 16 vCPUs (AMD EPYC, Intel Xeon).", "rev-vdW-DF2 single point on a slab in our DFT code, with a search for lower electronic states, 5 runs (172 to 176 atoms): 68 to 951 s each on 16 vCPUs (AMD EPYC, Intel Xeon).", "a search for a fragment's poses with the learned potential PET-MAD (116 atoms): 1,309 s on 16 vCPUs (Intel Xeon).", "a search for a fragment's poses among spectators with the learned potential PET-MAD (176 atoms): 2,746 s on 16 vCPUs (Intel Xeon).", "r²SCAN+rVV10 single point on a slab in our DFT code, with a search for lower electronic states, 4 runs (172 to 176 atoms): 277 to 436 s each on 16 vCPUs (AMD EPYC).", "optB88-vdW single point on a slab in our DFT code, with a search for lower electronic states, 4 runs (172 to 176 atoms): 93 to 142 s each on 16 vCPUs (AMD EPYC).", "RPBE single point on a slab in our DFT code, with a search for lower electronic states, 4 runs (172 to 176 atoms): 63 to 217 s each on 16 vCPUs (AMD EPYC, Intel Xeon).", "rev-vdW-DF2 force constants of an adsorbate by finite differences in our DFT code (176 atoms): 706 s on 16 vCPUs (AMD EPYC).", "rev-vdW-DF2 relaxation with a molecule's height held in our DFT code, with the learned potential PET-MAD choosing the steps, 2 runs (176 atoms): 1,127 to 1,370 s each on 16 vCPUs (Intel Xeon).", "a run of our DFT code that needed more memory (172 atoms): 2,042 s on 16 vCPUs (Intel Xeon).", "rev-vdW-DF2 single point on a slab in our DFT code, with a search for lower electronic states (172 atoms): 332 s on 32 vCPUs (AMD EPYC)."]}